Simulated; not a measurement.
{"formula": "BaBrCl", "space_group": "Pnma", "property": "effective masses", "method": {"name": "r²SCAN+rVV10 without spin–orbit coupling or phonons, as the bare bands' conductivity masses, averaged over each edge's carriers at 300 K", "program": "Our DFT code and BoltzTraP2 26.3.1", "known_error": "In our tests against HSE06 with spin–orbit coupling, r²SCAN's mean masses were 8% off for the electrons of 12 semiconductors and 13% off for the holes of nine, which were mostly too light."}, "notes": ["A carrier's mass is the harmonic mean over directions.", "The distance to the next band is the least at one k-point, among the states within 0.1 eV of the edge.", "The remaining notes are on the crystal's structure and ground state.", "A crystal with this formula and space group has been made, but this one began from another, predicted structure, and needn't have the same arrangement of atoms.", "Only estimates put some other structures of this formula higher, so one may still be lower. They rest partly on a stored DFT result in VASP's r²SCAN+rVV10, shifted by a fit to the scale of our DFT code's r²SCAN+rVV10, and partly on a structure that a learned potential relaxed, and DFT didn't.", "The gap of a halide in r²SCAN+rVV10 is typically 25 to 35% too narrow, by our tests."], "values": {"electron_mass_mₑ": 0.63, "electron_masses_by_direction_mₑ": {"along b": 0.61, "along a": 0.62, "along c": 0.66}, "electron_density_of_states_mass_mₑ": 0.62, "effective_density_of_conduction_states_at_300_K_per_cm3": 1.2e+19, "conduction_bottom_at": "Γ", "distance_to_the_next_conduction_band_eV": 0.57, "hole_mass_mₑ": 1.9, "hole_masses_by_direction_mₑ": {"along c": 1.2, "along b": 2.1, "along a": 3.5}, "hole_density_of_states_mass_mₑ": 2.0, "effective_density_of_valence_states_at_300_K_per_cm3": 6.8e+19, "valence_top_at": "Γ", "distance_to_the_next_valence_band_eV": 0.02}, "structure": {"cell": {"a": 8.132, "b": 4.796, "c": 9.482}, "sites": [["Ba", "4c", 0.2361, 0.25, 0.1223], ["Br", "4c", 0.4704, 0.25, 0.828], ["Cl", "4c", 0.3565, 0.25, 0.433]], "relaxed_in": "r²SCAN+rVV10", "starting_structure": "a calculated one from the Alexandria database"}, "ground_state": {"method": "r²SCAN+rVV10", "program": "our DFT code", "energy_above_hull_meV_per_atom": 0, "magnetic_order": "none"}, "run_times": {"this_property": ["Our DFT code, r²SCAN+rVV10 single point with band energies, 5 runs (12 atoms, 45 k-points): from 7 s (bands at 36 k-points) to 17 s (bands at 320 k-points) on 16 vCPUs, summing to 66 s.", "Our DFT code, r²SCAN+rVV10 single point with band energies (12 atoms, 45 k-points, bands at 24 k-points): 23 s on 4 vCPUs (Intel Xeon).", "BoltzTraP2, band interpolation and Boltzmann transport (12 atoms, 6 bands, 436 irreducible k-points): 13 s on 4 vCPUs (AMD EPYC).", "Together these used 20 vCPU-minutes."]}}